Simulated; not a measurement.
{"formula": "Li4Al3Si3O12Cl", "space_group": "P-43n", "property": "electric field gradients and quadrupole couplings", "method": {"name": "r²SCAN", "program": "dft", "known_error": "In our tests on 74 crystals, 83 quadrupole couplings of various elements lay typically 10% from the measured ones, and within 25% four times in five, though small ones can be far off."}, "notes": ["The gradients are for atoms at rest. Vzz is the tensor's principal value of largest size. A coupling is the size of eQVzz/h, for the isotope's tabulated quadrupole moment Q (Stone, IAEA, INDC(NDS)-0833, 2021).", "The remaining notes are on the crystal's structure and ground state.", "The gap in r²SCAN is typically 20 to 30% too narrow, by our tests."], "values": {"sites": {"Li": {"Vzz_1e21_V_per_m2": 0.031, "asymmetry": 0.0, "isotope": "7Li", "quadrupole_coupling_size_MHz": 0.03, "highest_NQR_line_MHz": 0.015}, "Al": {"Vzz_1e21_V_per_m2": -0.27, "asymmetry": 0.0, "Vzz_axis": "along ⟨100⟩", "isotope": "27Al", "quadrupole_coupling_size_MHz": 0.965, "highest_NQR_line_MHz": 0.29}, "Si": {"Vzz_1e21_V_per_m2": 0.36, "asymmetry": 0.0}, "O": {"Vzz_1e21_V_per_m2": 5.32, "asymmetry": 0.71, "isotope": "17O", "quadrupole_coupling_size_MHz": 3.29, "highest_NQR_line_MHz": 0.913}, "Cl": {"Vzz_1e21_V_per_m2": 0.0}}}, "structure": {"cell": {"a": 8.425}, "sites": [["Li", "8e", 0.1743, 0.1743, 0.1743], ["Al", "6c", 0.25, 0.5, 0], ["Si", "6d", 0.25, 0, 0.5], ["O", "24i", 0.0927, 0.3683, 0.6433], ["Cl", "2a", 0, 0, 0]], "relaxed_in": "r²SCAN", "starting_structure": "a calculated one from the Materials Project"}, "ground_state": {"method": "r²SCAN", "program": "dft", "energy_above_hull_meV_per_atom": 5, "magnetic_order": "none"}, "notes_on_the_results": {"notes": ["Among the atoms of Al, Vzz lies along 3 different directions.", "By Löwdin's projections, Al's p orbital along the axis of Vzz holds 0.38 electrons, and the two across it 0.39 each on average. These counts move charge from anions to cations, so they compare only between sites with like neighbours, and to about 0.03 electron. In our tests an imbalance of under 0.2 electron followed the gradient poorly."]}, "run_times": {"this_property": ["r²SCAN single point with electric field gradients (46 atoms, 5×5×5 k-mesh): 13 s on 16 vCPUs (AMD EPYC).", "r²SCAN single point (46 atoms, 5×5×5 k-mesh): 14 s on 16 vCPUs (AMD EPYC).", "Together these used 7.2 vCPU-minutes."]}}